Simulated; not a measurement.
{"formula": "K2BaPbBi2", "space_group": "Pmc2_1", "property": "refractive index and optical absorption", "method": {"name": "r²SCAN+rVV10 by independent particles, moved to HSE06's gap, without excitons, local fields, phonons or spin–orbit coupling", "program": "dft", "known_error": "In our test on PbTe, whose gap spin–orbit coupling nearly closes, this method falsely made it a solar cell of 28% efficiency."}, "notes": ["If p, d or f levels of Pb and Bi form a band edge, spin–orbit coupling mixes them, which can brighten a weak or forbidden transition, though not one that parity forbids, and can shrink the spread between polarisations.", "Coordinates of k are in the reciprocal axes of the conventional cell.", "The remaining notes are on the crystal's structure and ground state.", "Without spin–orbit coupling, the gap in r²SCAN+rVV10 of a compound of Pb, Bi or Po can be far wider than the real one, as it is in PbTe and Bi₂Te₃.", "With spin–orbit coupling a gap in r²SCAN+rVV10 is usually too narrow, so it needn't be nearer the real one than the gap without."], "caution": "Some of these results are doubtful; see the notes after them.", "structure": {"cell": {"a": 5, "b": 10.104, "c": 9.482}, "sites": [["K", "2a", 0, 0.1883, 0], ["K", "2b", 0.5, 0.0806, 0.3253], ["Ba", "2a", 0, 0.4333, 0.4106], ["Pb", "2b", 0.5, 0.2981, 0.7426], ["Bi", "2a", 0, 0.144, 0.6085], ["Bi", "2b", 0.5, 0.4144, 0.1271]], "relaxed_in": "r²SCAN+rVV10", "starting_structure": "a calculated one from the Alexandria database"}, "values": {"refractive_index_at_long_wavelengths": 3.75, "electronic_permittivity": 14.1, "refractive_index_at_589_nm": 3.61, "refractive_index_at_589_nm_by_polarisation": {"along a": 3.65, "along b": 3.67, "along c": 3.54}, "birefringence_at_long_wavelengths": 0.37, "birefringence_at_589_nm": 0.126, "abbe_number": null, "onset_of_direct_absorption_at_1_per_μm_eV": 0.68, "onset_above_band_gap_eV": 0.38, "onset_of_direct_absorption_at_10_per_μm_eV": 1.0, "direct_absorption_at_589_nm_per_μm": 35, "efficiency_of_an_ideal_solar_cell_0.5_μm_thick_by_direct_absorption_percent": 4.4}, "ground_state": {"method": "r²SCAN+rVV10", "program": "dft", "energy_above_hull_meV_per_atom": 12, "magnetic_order": "none"}, "notes_on_the_results": {"notes": ["Spin–orbit coupling takes much of HSE06's gap, so this spectrum, which lacks it, may be far from the real one.", "Every transition is moved up by 0.10 eV, which makes the least direct gap 0.67 eV, as in HSE06. The band gap in HSE06 is 0.30 eV, and without phonons nothing is absorbed between the two.", "The transition across r²SCAN+rVV10's least direct gap, at a point near k = (0.22, 0.45, 0.01), is weak: its Kane energy 2|p|²/m is 0.38 eV, as a mean over polarisations (0.84 along a, 0.01 along b and 0.30 along c). The first transition at that point whose mean Kane energy is 1 eV or more lies 1.59 eV higher.", "Some polarisation reaches 1 per μm at 0.67 eV, and at 0.79 eV all of them do, a spread of 0.12 eV. By axis, it is first reached at 0.67 eV along a, 0.79 eV along b and 0.68 eV along c.", "Up to 8 eV, the mean ε₂, smoothed by 0.1 eV, has a peak of 14 at 2.7 eV.", "Light of 589 nm lies above the direct gap, so the index there is the real part of a complex one, which we haven't tested and which can change fast with the wavelength. The mean index doesn't rise from 656 nm to 486, where it is 3.57 and 3.50, so it has no Abbe number.", "Sunlight (AM1.5G) offers 69.0 mA/cm² above the band gap of 0.30 eV, of which a film 500 nm thick on a mirror, with no reflection at its front, absorbs 60.7 by direct transitions. With only the radiative loss of a perfect absorber with that gap, a film's efficiency would be 4.4%.", "Spin–orbit coupling, which is left out, leaves little or no band gap, and may move the onsets too. A solar cell's efficiency could be far from this one.", "The onsets share the error of HSE06's gap. In our tests on 27 semiconductors to which it gave under 1 eV, HSE06 missed the measured gap by 0.2 eV on average.", "The remaining notes are on the crystal's structure and ground state.", "Spin–orbit coupling takes the ground state's density of states at the Fermi level from 0.00 to 0.06 per eV per atom."]}, "run_times": {"this_property": ["HSE06 single point with band energies, 3 runs (12 atoms, 32 k-points): from 43 s (bands at 5 k-points) to 55 s (bands at 15 k-points) on 32 vCPUs (Intel Xeon), summing to 2.4 min.", "r²SCAN+rVV10 single point with independent-particle optics (12 atoms, 72 k-points, 36-point k-mesh for the optics, 162 bands, k·p interpolation between the k-points): 3.0 min on 4 vCPUs (Intel Xeon).", "r²SCAN+rVV10 single point with independent-particle optics (12 atoms, 72 k-points, 1 k-point for the optics, 32 empty bands): 2.1 min on 4 vCPUs (Intel Xeon).", "Together these used 97 vCPU-minutes."]}}